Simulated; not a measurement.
{"material": "BaSi on 6H-SiC(0001)", "family": "contacts to silicon carbide", "design": {"semiconductor": "6H-SiC", "face": "(0001)", "contact": "BaSi"}, "name": "BaSi on 6H-SiC(0001)", "semiconductor": "6H-SiC", "semiconductor_face": "(0001)", "contact": "BaSi", "contact_structure": "relaxed from COD 2311051", "contact_space_group": "Cmcm", "spin": "none, so any magnetic order is left out", "terminating_element": null, "segregated_element": null, "method": "Periodic cells of alternating semiconductor and contact, each with two interfaces and its own orientation of the contact, which takes the strain. The learned potential PET-MAD chose each cell's endings and arrangement. Our DFT code then relaxed all but the semiconductor's middle in r²SCAN (PAW, 480 eV). A barrier joins r²SCAN's Fermi level to the bulk's HSE06 band edges through the electrostatic potential in that middle, with spin–orbit coupling in the valence edge. It is the named face's, and the interface energy is the mean of that face's and the opposite one's. The interface energy is against the bulk semiconductor and the strained contact, whose strain energy is the learned potential's, at the chemical potentials given, which are in the middle of any range that is left free, and against the pure element for any added atoms. That with no reservoir has each cell at the potentials that favour it least, of those that the two crystals allow. A relaxation has settled once its forces are under 0.12 eV/Å and the next step promises under 0.03 eV, or once they are under 0.35 eV/Å and two steps have gained under 0.03 eV.", "check_against_measurements": {"summary": "This method failed its comparison with measurements on such contacts. Against 8 published barriers of cleanly laid or reacted contacts on bare 6H-SiC, it was 0.39 eV off (root mean square), and 0.18 eV too high on average. Seven more, on oxygen-covered 3C-SiC, were 0.71 eV too low. Over all 15, the difference between two contacts was 0.51 eV off, which is worse than the 0.41 eV of predicting none, and had the right sign in only 12 of 23 pairs that differ by 0.2 eV or more. Most compounds, and interface energies, are unchecked. The calculated gaps are 0.11 to 0.14 eV under the measured ones in Hara's thesis (Kyoto University). So these values are this method's, and aren't known to be a real contact's.", "properties": {}}, "notes": ["on this polar face the barrier is rough, as the potential's slope in the semiconductor's middle is followed in a straight line to the face", "every interface is clean and at 0 K; the search lets the outer 3 to 4 Å of each crystal mix, which for a reactive metal can take up most or all of the contact, as that may be only 11 Å thick", "the search is short and can miss the lowest arrangement, and the barriers have no image lowering or band bending", "the k-mesh is shifted to leave out the zone's centre, so states at a band's very edge aren't sampled; a negative barrier means that the Fermi level lies in the band, and its size is rough", "VASP supplied the band edges' small steps from the k-mesh to the true extrema, and the spin–orbit shift", "the search could add or remove outer atoms, so the element that meets the contact needn't be the one that usually ends this face"], "electron_barrier_eV": 0.72, "hole_barrier_eV": 2.19, "hse06_band_gap_eV": 2.91, "interface_energy_J_per_m2": 1.84, "interface_energy_with_no_reservoir_J_per_m2": 1.91, "values_are": "means over the cells", "cells_without_a_result": 0, "barrier_standard_error_eV": 0.19, "barrier_standard_error_is": "from these cells' scatter", "chemical_potentials_against_the_elements_eV": {"Si": -0.36, "C": -0.36, "Ba": -0.71}, "cells": [{"contact_face": "(021)", "contact_strains_percent": [5.3, 5.1], "area_angstrom2": 41.0, "formula": "C45Ba8Si53", "electron_barrier_eV": 1.06, "hole_barrier_eV": 1.85, "interface_energy_J_per_m2": 1.54, "rough_electron_barrier_at_the_opposite_face_eV": 1.36, "k_mesh": [6, 4, 1], "largest_force_eV_per_angstrom": 0.058, "relaxation_settled": true, "thickest_mixed_layer_angstrom": 0.0, "contact_atoms": 16, "contact_atoms_over_3.6_angstrom_from_the_semiconductors": 10, "structure_from_the_learned_potential": {"lattice_angstrom": [[0.0, 5.329, 0.0], [-7.692, -2.664, 0.0], [1.169, 0.162, 36.059]], "species": ["Si", "Si", "Ba", "Ba", "Si", "C", "C", "C", "C", "C", "Si", "Si", "Si", "Si", "Si", "C", "C", "C", "C", "C", "Si", "Si", "Si", "Si", "Si", "C", "C", "C", "C", "C", "Si", "Si", "Si", "Si", "Si", "C", "C", "C", "C", "C", "Si", "Si", "Si", "Si", "Si", "C", "C", "C", "C", "C", "Si", "Si", "Si", "Si", "Si", "C", "C", "C", "C", "C", "Si", "Si", "Si", "Si", "Si", "C", "C", "C", "C", "C", "Si", "Si", "Si", "Si", "Si", "C", "C", "C", "C", "C", "Si", "Si", "Si", "Si", "Si", "C", "C", "C", "C", "C", "Si", "Si", "Si", "Si", "Si", "Si", "Ba", "Ba", "Si", "Si", "Ba", "Ba", "Si", "Si", "Ba", "Ba"], "cartesian_positions_angstrom": [[-5.393, -0.03, -14.869], [-3.04, -0.033, -13.955], [-0.832, 2.547, -12.769], [-4.972, 2.671, -12.705], [-3.081, 0.01, -11.488], [-3.08, 3.667, -10.426], [-1.638, 0.851, -10.431], [-4.512, 0.85, -10.418], [-7.691, 0.854, -10.38], [-6.165, -1.805, -10.381], [-6.178, 1.747, -9.835], [-7.672, -0.917, -9.816], [-3.074, 1.871, -9.742], [-1.459, 4.412, -9.722], [-4.701, -0.911, -9.712], [-6.134, 1.756, -7.898], [-0.022, 1.757, -7.89], [-3.076, 1.811, -7.868], [-1.534, 4.442, -7.849], [-4.622, -0.89, -7.843], [-7.676, 2.657, -7.245], [-6.17, -0.005, -7.243], [-3.077, 0.008, -7.243], [-4.628, 2.662, -7.228], [-1.529, 2.665, -7.227], [-6.16, -0.002, -5.348], [-3.078, 0.005, -5.349], [-4.618, 2.662, -5.339], [0.005, -0.003, -5.349], [-1.538, 2.663, -5.339], [0.0, 1.773, -4.719], [-4.618, -0.887, -4.724], [-6.155, 1.773, -4.719], [-1.537, 4.442, -4.723], [-3.078, 1.778, -4.718], [0.0, 1.776, -2.831], [-4.615, -0.888, -2.831], [-6.153, 1.776, -2.831], [-1.538, 4.441, -2.831], [-3.077, 1.776, -2.831], [-1.538, 0.888, -2.204], [-6.153, -1.776, -2.204], [0.0, 3.553, -2.204], [-3.077, 3.553, -2.204], [-4.615, 0.888, -2.204], [-1.538, 0.888, -0.317], [-6.153, -1.776, -0.317], [0.0, 3.553, -0.317], [-3.077, 3.553, -0.317], [-4.615, 0.888, -0.317], [-6.153, 0.0, 0.314], [-3.077, 0.0, 0.314], [-4.615, 2.664, 0.314], [0.0, 0.0, 0.314], [-1.538, 2.664, 0.314], [-6.153, 0.0, 2.206], [-3.077, 0.0, 2.206], [-4.615, 2.664, 2.206], [0.0, 0.0, 2.206], [-1.538, 2.664, 2.206], [-1.538, 0.888, 2.831], [-6.153, -1.776, 2.831], [0.0, 3.553, 2.831], [-3.077, 3.553, 2.831], [-4.615, 0.888, 2.831], [-1.538, 0.893, 4.716], [-6.147, -1.778, 4.724], [0.0, 3.554, 4.729], [-3.076, 3.554, 4.728], [-4.621, 0.886, 4.724], [0.008, 1.77, 5.337], [-4.613, -0.887, 5.356], [-6.155, 1.777, 5.357], [-1.538, 4.454, 5.34], [-3.084, 1.77, 5.336], [-3.087, 1.765, 7.224], [-7.682, -0.899, 7.227], [-1.538, 4.462, 7.24], [-4.611, -0.885, 7.264], [-6.157, 1.779, 7.265], [-1.539, 2.666, 7.769], [-4.611, 2.665, 7.874], [-6.156, -0.0, 7.877], [-3.081, 0.002, 7.891], [-7.687, 2.666, 7.893], [-1.543, 2.676, 9.605], [-4.594, 2.665, 9.774], [-6.176, -0.001, 9.779], [-3.083, 0.004, 9.87], [-7.691, 2.669, 9.873], [-0.058, 1.835, 10.345], [-3.027, 1.83, 10.346], [-1.544, 4.379, 10.373], [-6.093, 1.751, 10.484], [-4.673, -0.918, 10.489], [-1.546, 2.712, 12.272], [-7.296, 2.771, 13.3], [-3.706, 0.17, 13.373], [-1.542, 2.8, 14.701], [-6.809, 0.131, 15.53], [-4.759, 2.801, 16.585], [-1.068, 0.138, 16.821], [-6.694, 0.128, 17.988], [-4.287, 0.134, 18.734], [-2.27, 2.79, 19.92], [-6.273, 2.789, 20.118]]}, "structure_relaxed_in_r2scan": {"lattice_angstrom": [[0.0, 5.329, 0.0], [-7.692, -2.664, 0.0], [1.165, 0.201, 36.043]], "species": ["Si", "Si", "Ba", "Ba", "Si", "C", "C", "C", "C", "C", "Si", "Si", "Si", "Si", "Si", "C", "C", "C", "C", "C", "Si", "Si", "Si", "Si", "Si", "C", "C", "C", "C", "C", "Si", "Si", "Si", "Si", "Si", "C", "C", "C", "C", "C", "Si", "Si", "Si", "Si", "Si", "C", "C", "C", "C", "C", "Si", "Si", "Si", "Si", "Si", "C", "C", "C", "C", "C", "Si", "Si", "Si", "Si", "Si", "C", "C", "C", "C", "C", "Si", "Si", "Si", "Si", "Si", "C", "C", "C", "C", "C", "Si", "Si", "Si", "Si", "Si", "C", "C", "C", "C", "C", "Si", "Si", "Si", "Si", "Si", "Si", "Ba", "Ba", "Si", "Si", "Ba", "Ba", "Si", "Si", "Ba", "Ba"], "cartesian_positions_angstrom": [[-5.37, -0.021, -14.888], [-3.004, -0.006, -13.959], [-0.737, 2.5, -12.759], [-4.904, 2.69, -12.679], [-3.07, 0.001, -11.506], [-3.083, 3.661, -10.42], [-1.641, 0.845, -10.44], [-4.511, 0.846, -10.428], [-7.701, 0.86, -10.375], [-6.167, -1.794, -10.389], [-6.183, 1.754, -9.84], [-7.672, -0.914, -9.807], [-3.075, 1.855, -9.742], [-1.469, 4.414, -9.715], [-4.697, -0.905, -9.709], [-6.134, 1.758, -7.902], [-0.026, 1.757, -7.888], [-3.078, 1.812, -7.869], [-1.538, 4.445, -7.846], [-4.624, -0.886, -7.843], [-7.678, 2.657, -7.248], [-6.172, -0.003, -7.247], [-3.079, 0.012, -7.242], [-4.628, 2.664, -7.232], [-1.533, 2.668, -7.228], [-6.162, -0.002, -5.348], [-3.078, 0.008, -5.347], [-4.618, 2.663, -5.34], [0.006, -0.003, -5.348], [-1.539, 2.664, -5.338], [-0.001, 1.774, -4.719], [-4.619, -0.886, -4.723], [-6.155, 1.774, -4.718], [-1.538, 4.443, -4.722], [-3.079, 1.779, -4.717], [0.0, 1.776, -2.831], [-4.615, -0.888, -2.831], [-6.153, 1.776, -2.831], [-1.538, 4.441, -2.831], [-3.077, 1.776, -2.831], [-1.538, 0.888, -2.204], [-6.153, -1.776, -2.204], [0.0, 3.553, -2.204], [-3.077, 3.553, -2.204], [-4.615, 0.888, -2.204], [-1.538, 0.888, -0.317], [-6.153, -1.776, -0.317], [0.0, 3.553, -0.317], [-3.077, 3.553, -0.317], [-4.615, 0.888, -0.317], [-6.153, 0.0, 0.314], [-3.077, 0.0, 0.314], [-4.615, 2.664, 0.314], [0.0, 0.0, 0.314], [-1.538, 2.664, 0.314], [-6.153, 0.0, 2.206], [-3.077, 0.0, 2.206], [-4.615, 2.664, 2.206], [0.0, 0.0, 2.206], [-1.538, 2.664, 2.206], [-1.538, 0.888, 2.831], [-6.153, -1.776, 2.831], [0.0, 3.553, 2.831], [-3.077, 3.553, 2.831], [-4.615, 0.888, 2.831], [-1.536, 0.89, 4.712], [-6.144, -1.783, 4.721], [0.002, 3.55, 4.727], [-3.073, 3.552, 4.726], [-4.62, 0.882, 4.721], [0.012, 1.764, 5.338], [-4.61, -0.89, 5.358], [-6.154, 1.774, 5.36], [-1.534, 4.452, 5.343], [-3.083, 1.766, 5.335], [-3.083, 1.759, 7.215], [-7.675, -0.908, 7.222], [-1.531, 4.455, 7.239], [-4.609, -0.891, 7.259], [-6.15, 1.772, 7.265], [-1.534, 2.657, 7.76], [-4.603, 2.658, 7.884], [-6.152, -0.009, 7.891], [-3.078, -0.005, 7.896], [-7.678, 2.659, 7.909], [-1.531, 2.665, 9.587], [-4.576, 2.638, 9.77], [-6.167, -0.028, 9.783], [-3.077, -0.01, 9.864], [-7.672, 2.654, 9.894], [-0.055, 1.832, 10.34], [-3.007, 1.82, 10.323], [-1.537, 4.368, 10.357], [-6.048, 1.712, 10.56], [-4.671, -0.959, 10.534], [-1.566, 2.733, 12.247], [-7.415, 2.787, 13.22], [-3.874, 0.362, 13.302], [-1.56, 2.835, 14.683], [-6.858, 0.167, 15.494], [-4.772, 2.859, 16.504], [-1.111, 0.17, 16.793], [-6.718, 0.184, 17.962], [-4.304, 0.163, 18.685], [-2.26, 2.836, 19.904], [-6.248, 2.818, 20.108]]}}, {"contact_face": "(001)", "contact_strains_percent": [5.3, 2.1], "area_angstrom2": 65.6, "formula": "C64Ba16Si84", "electron_barrier_eV": 0.72, "hole_barrier_eV": 2.18, "interface_energy_J_per_m2": 1.91, "rough_electron_barrier_at_the_opposite_face_eV": 2.12, "k_mesh": [6, 2, 1], "largest_force_eV_per_angstrom": 0.086, "relaxation_settled": true, "thickest_mixed_layer_angstrom": 0.0, "contact_atoms": 32, "contact_atoms_over_3.6_angstrom_from_the_semiconductors": 22, "structure_from_the_learned_potential": {"lattice_angstrom": [[0.0, 5.329, 0.0], [-12.307, 0.0, 0.0], [0.759, 0.072, 37.238]], "species": ["Si", "Si", "Ba", "Ba", "Si", "Si", "Ba", "Ba", "Si", "Si", "Si", "Si", "C", "C", "C", "C", "C", "C", "C", "C", "Si", "Si", "Si", "Si", "Si", "Si", "Si", "Si", "C", "C", "C", "C", "C", "C", "C", "C", "Si", "Si", "Si", "Si", "Si", "Si", "Si", "Si", "C", "C", "C", "C", "C", "C", "C", "C", "Si", "Si", "Si", "Si", "Si", "Si", "Si", "Si", "C", "C", "C", "C", "C", "C", "C", "C", "Si", "Si", "Si", "Si", "Si", "Si", "Si", "Si", "C", "C", "C", "C", "C", "C", "C", "C", "Si", "Si", "Si", "Si", "Si", "Si", "Si", "Si", "C", "C", "C", "C", "C", "C", "C", "C", "Si", "Si", "Si", "Si", "Si", "Si", "Si", "Si", "C", "C", "C", "C", "C", "C", "C", "C", "Si", "Si", "Si", "Si", "Si", "Si", "Si", "Si", "C", "C", "C", "C", "C", "C", "C", "C", "Si", "Si", "Si", "Si", "Si", "Si", "Si", "Si", "Si", "Si", "Ba", "Ba", "Ba", "Ba", "Si", "Si", "Ba", "Ba", "Si", "Si", "Si", "Si", "Ba", "Ba", "Ba", "Ba", "Si", "Si", "Si", "Si", "Ba", "Ba"], "cartesian_positions_angstrom": [[-8.192, 3.122, -12.934], [-2.039, 0.304, -12.931], [0.481, 3.064, -12.724], [-5.641, 0.383, -12.722], [-0.32, 0.418, -11.192], [-6.489, 3.006, -11.189], [-9.132, 0.653, -10.454], [-3.065, 3.216, -10.299], [0.175, 1.999, -9.64], [-5.84, 1.396, -9.658], [-0.051, 4.288, -9.337], [-6.274, 4.447, -9.345], [0.007, 1.773, -7.793], [-6.133, 1.754, -7.821], [-1.443, 4.436, -7.927], [-9.226, 1.782, -7.858], [-3.068, 1.824, -7.851], [-7.604, 4.444, -7.908], [-4.744, 4.415, -7.944], [-10.888, 4.452, -7.936], [-3.083, 0.051, -7.44], [-10.722, 2.66, -7.266], [-7.714, 2.642, -7.298], [-4.592, 2.652, -7.241], [-9.242, 0.024, -7.351], [-12.312, 0.045, -7.118], [-1.559, 2.659, -7.228], [-6.154, 5.362, -7.086], [-9.234, -0.027, -5.401], [-10.769, 2.674, -5.347], [-6.154, 5.334, -5.262], [-7.682, 2.662, -5.36], [-3.083, 5.304, -5.429], [-4.619, 2.67, -5.335], [-0.004, 0.012, -5.278], [-1.535, 2.67, -5.33], [-10.76, 4.434, -4.717], [0.004, 1.799, -4.704], [-7.706, 4.423, -4.72], [-9.227, 1.769, -4.753], [-4.598, 4.434, -4.718], [-6.154, 1.797, -4.702], [-1.558, 4.439, -4.723], [-3.078, 1.761, -4.751], [-10.768, 4.441, -2.831], [0.0, 1.776, -2.831], [-7.692, 4.441, -2.831], [-9.23, 1.776, -2.831], [-4.615, 4.441, -2.831], [-6.153, 1.776, -2.831], [-1.538, 4.441, -2.831], [-3.077, 1.776, -2.831], [0.0, 3.553, -2.204], [-1.538, 0.888, -2.204], [-9.23, 3.553, -2.204], [-10.768, 0.888, -2.204], [-6.153, 3.553, -2.204], [-7.692, 0.888, -2.204], [-3.077, 3.553, -2.204], [-4.615, 0.888, -2.204], [0.0, 3.553, -0.317], [-1.538, 0.888, -0.317], [-9.23, 3.553, -0.317], [-10.768, 0.888, -0.317], [-6.153, 3.553, -0.317], [-7.692, 0.888, -0.317], [-3.077, 3.553, -0.317], [-4.615, 0.888, -0.317], [-9.23, 0.0, 0.314], [-10.768, 2.664, 0.314], [-6.153, 5.329, 0.314], [-7.692, 2.664, 0.314], [-3.077, 5.329, 0.314], [-4.615, 2.664, 0.314], [0.0, 0.0, 0.314], [-1.538, 2.664, 0.314], [-9.23, 0.0, 2.206], [-10.768, 2.664, 2.206], [-6.153, 5.329, 2.206], [-7.692, 2.664, 2.206], [-3.077, 5.329, 2.206], [-4.615, 2.664, 2.206], [0.0, 0.0, 2.206], [-1.538, 2.664, 2.206], [0.0, 3.553, 2.831], [-1.538, 0.888, 2.831], [-9.23, 3.553, 2.831], [-10.768, 0.888, 2.831], [-6.153, 3.553, 2.831], [-7.692, 0.888, 2.831], [-3.077, 3.553, 2.831], [-4.615, 0.888, 2.831], [-0.003, 3.557, 4.723], [-1.535, 0.888, 4.725], [-9.228, 3.551, 4.723], [-10.768, 0.888, 4.726], [-6.152, 3.557, 4.725], [-7.695, 0.89, 4.722], [-3.082, 3.549, 4.726], [-4.611, 0.891, 4.723], [-10.764, 4.437, 5.342], [0.003, 1.785, 5.342], [-7.692, 4.444, 5.345], [-9.233, 1.776, 5.352], [-4.614, 4.448, 5.35], [-6.154, 1.777, 5.336], [-1.551, 4.438, 5.343], [-3.07, 1.77, 5.352], [-6.154, 1.781, 7.22], [-10.762, 4.434, 7.238], [-12.298, 1.791, 7.239], [-7.691, 4.448, 7.241], [-1.562, 4.436, 7.242], [-4.618, 4.453, 7.254], [-3.06, 1.765, 7.256], [-9.234, 1.775, 7.257], [-0.011, 5.329, 7.792], [-4.607, 2.66, 7.828], [-7.689, 2.669, 7.853], [-6.162, 0.018, 7.865], [-9.227, 5.327, 7.874], [-1.53, 2.665, 7.879], [-10.76, 2.666, 7.892], [-3.087, 5.329, 7.912], [-0.036, 0.003, 9.636], [-4.594, 2.65, 9.682], [-7.692, 2.662, 9.735], [-6.18, 0.029, 9.786], [-9.246, 5.32, 9.796], [-1.515, 2.664, 9.813], [-10.757, 2.668, 9.864], [-3.105, 5.326, 9.904], [-10.837, 4.502, 10.338], [-6.133, 1.841, 10.379], [-12.293, 1.722, 10.378], [-4.703, 4.366, 10.378], [-1.501, 4.455, 10.414], [-7.686, 4.411, 10.422], [-9.173, 1.748, 10.48], [-3.089, 1.846, 10.483], [-12.076, 0.234, 12.346], [-5.988, 3.337, 12.372], [-3.446, 0.223, 13.145], [-9.737, 3.231, 13.215], [-7.398, 0.609, 13.872], [-1.26, 2.973, 13.868], [-11.341, 0.515, 14.613], [-5.169, 3.083, 14.599], [-4.625, 0.456, 16.581], [-10.8, 3.144, 16.595], [-0.89, 0.419, 16.232], [-7.036, 3.167, 16.205], [-12.021, 0.455, 18.405], [-5.866, 3.139, 18.385], [-8.194, 0.476, 18.169], [-2.046, 3.115, 18.19], [-4.957, 0.471, 20.431], [-11.11, 3.12, 20.444], [-1.236, 0.441, 20.332], [-7.388, 3.141, 20.312], [-12.152, 0.456, 22.36], [-6.0, 3.14, 22.347], [-8.363, 0.489, 22.398], [-2.218, 3.093, 22.424]]}, "structure_relaxed_in_r2scan": {"lattice_angstrom": [[0.0, 5.329, 0.0], [-12.307, 0.0, 0.0], [0.677, 0.067, 37.26]], "species": ["Si", "Si", "Ba", "Ba", "Si", "Si", "Ba", "Ba", "Si", "Si", "Si", "Si", "C", "C", "C", "C", "C", "C", "C", "C", "Si", "Si", "Si", "Si", "Si", "Si", "Si", "Si", "C", "C", "C", "C", "C", "C", "C", "C", "Si", "Si", "Si", "Si", "Si", "Si", "Si", "Si", "C", "C", "C", "C", "C", "C", "C", "C", "Si", "Si", "Si", "Si", "Si", "Si", "Si", "Si", "C", "C", "C", "C", "C", "C", "C", "C", "Si", "Si", "Si", "Si", "Si", "Si", "Si", "Si", "C", "C", "C", "C", "C", "C", "C", "C", "Si", "Si", "Si", "Si", "Si", "Si", "Si", "Si", "C", "C", "C", "C", "C", "C", "C", "C", "Si", "Si", "Si", "Si", "Si", "Si", "Si", "Si", "C", "C", "C", "C", "C", "C", "C", "C", "Si", "Si", "Si", "Si", "Si", "Si", "Si", "Si", "C", "C", "C", "C", "C", "C", "C", "C", "Si", "Si", "Si", "Si", "Si", "Si", "Si", "Si", "Si", "Si", "Ba", "Ba", "Ba", "Ba", "Si", "Si", "Ba", "Ba", "Si", "Si", "Si", "Si", "Ba", "Ba", "Ba", "Ba", "Si", "Si", "Si", "Si", "Ba", "Ba"], "cartesian_positions_angstrom": [[-8.181, 3.104, -12.937], [-2.004, 0.336, -12.926], [0.508, 3.039, -12.68], [-5.61, 0.41, -12.669], [-0.25, 0.39, -11.208], [-6.448, 3.02, -11.197], [-9.149, 0.558, -10.435], [-3.065, 3.265, -10.284], [0.187, 2.0, -9.648], [-5.838, 1.401, -9.654], [-0.026, 4.28, -9.332], [-6.263, 4.447, -9.337], [0.002, 1.767, -7.792], [-6.139, 1.75, -7.809], [-1.449, 4.433, -7.925], [-9.233, 1.786, -7.877], [-3.075, 1.821, -7.869], [-7.615, 4.444, -7.909], [-4.749, 4.41, -7.939], [-10.885, 4.456, -7.934], [-3.085, 0.047, -7.427], [-10.731, 2.658, -7.265], [-7.717, 2.642, -7.3], [-4.599, 2.647, -7.239], [-9.244, 0.031, -7.336], [-12.318, 0.041, -7.118], [-1.56, 2.653, -7.234], [-6.165, 5.356, -7.086], [-9.237, -0.024, -5.394], [-10.77, 2.676, -5.346], [-6.155, 5.333, -5.261], [-7.685, 2.665, -5.363], [-3.086, 5.306, -5.426], [-4.62, 2.668, -5.334], [-0.006, 0.012, -5.278], [-1.536, 2.67, -5.332], [-10.763, 4.435, -4.719], [0.001, 1.799, -4.71], [-7.708, 4.424, -4.722], [-9.228, 1.772, -4.753], [-4.599, 4.433, -4.721], [-6.157, 1.797, -4.709], [-1.56, 4.438, -4.727], [-3.079, 1.762, -4.752], [-10.768, 4.441, -2.831], [0.0, 1.776, -2.831], [-7.692, 4.441, -2.831], [-9.23, 1.776, -2.831], [-4.615, 4.441, -2.831], [-6.153, 1.776, -2.831], [-1.538, 4.441, -2.831], [-3.077, 1.776, -2.831], [0.0, 3.553, -2.204], [-1.538, 0.888, -2.204], [-9.23, 3.553, -2.204], [-10.768, 0.888, -2.204], [-6.153, 3.553, -2.204], [-7.692, 0.888, -2.204], [-3.077, 3.553, -2.204], [-4.615, 0.888, -2.204], [0.0, 3.553, -0.317], [-1.538, 0.888, -0.317], [-9.23, 3.553, -0.317], [-10.768, 0.888, -0.317], [-6.153, 3.553, -0.317], [-7.692, 0.888, -0.317], [-3.077, 3.553, -0.317], [-4.615, 0.888, -0.317], [-9.23, 0.0, 0.314], [-10.768, 2.664, 0.314], [-6.153, 5.329, 0.314], [-7.692, 2.664, 0.314], [-3.077, 5.329, 0.314], [-4.615, 2.664, 0.314], [0.0, 0.0, 0.314], [-1.538, 2.664, 0.314], [-9.23, 0.0, 2.206], [-10.768, 2.664, 2.206], [-6.153, 5.329, 2.206], [-7.692, 2.664, 2.206], [-3.077, 5.329, 2.206], [-4.615, 2.664, 2.206], [0.0, 0.0, 2.206], [-1.538, 2.664, 2.206], [0.0, 3.553, 2.831], [-1.538, 0.888, 2.831], [-9.23, 3.553, 2.831], [-10.768, 0.888, 2.831], [-6.153, 3.553, 2.831], [-7.692, 0.888, 2.831], [-3.077, 3.553, 2.831], [-4.615, 0.888, 2.831], [-0.002, 3.558, 4.725], [-1.534, 0.888, 4.726], [-9.225, 3.55, 4.725], [-10.766, 0.888, 4.726], [-6.15, 3.559, 4.727], [-7.692, 0.891, 4.723], [-3.08, 3.549, 4.729], [-4.609, 0.891, 4.724], [-10.761, 4.436, 5.342], [0.006, 1.786, 5.342], [-7.69, 4.447, 5.346], [-9.231, 1.775, 5.352], [-4.611, 4.45, 5.351], [-6.152, 1.779, 5.336], [-1.55, 4.44, 5.347], [-3.067, 1.77, 5.352], [-6.149, 1.783, 7.218], [-10.759, 4.435, 7.235], [-12.294, 1.792, 7.234], [-7.689, 4.451, 7.24], [-1.557, 4.44, 7.246], [-4.608, 4.458, 7.256], [-3.058, 1.769, 7.257], [-9.23, 1.775, 7.255], [-0.005, 5.332, 7.793], [-4.603, 2.666, 7.833], [-7.688, 2.671, 7.856], [-6.156, 0.02, 7.864], [-9.226, 5.324, 7.881], [-1.522, 2.667, 7.885], [-10.755, 2.668, 7.899], [-3.078, 5.335, 7.926], [-0.016, 0.012, 9.63], [-4.592, 2.663, 9.683], [-7.675, 2.665, 9.726], [-6.161, 0.036, 9.785], [-9.229, 5.305, 9.805], [-1.499, 2.674, 9.814], [-10.746, 2.67, 9.866], [-3.087, 5.34, 9.938], [-10.828, 4.502, 10.351], [-6.128, 1.842, 10.363], [-12.282, 1.726, 10.385], [-4.695, 4.375, 10.393], [-1.468, 4.462, 10.419], [-7.659, 4.408, 10.425], [-9.15, 1.734, 10.518], [-3.081, 1.882, 10.513], [-12.093, 0.224, 12.335], [-5.987, 3.284, 12.354], [-3.402, 0.2, 13.113], [-9.632, 3.254, 13.209], [-7.363, 0.56, 13.858], [-1.228, 2.959, 13.853], [-11.412, 0.444, 14.608], [-5.251, 3.134, 14.595], [-4.654, 0.462, 16.563], [-10.858, 3.109, 16.598], [-0.943, 0.394, 16.229], [-7.09, 3.153, 16.216], [-12.03, 0.443, 18.417], [-5.872, 3.133, 18.39], [-8.244, 0.466, 18.132], [-2.097, 3.104, 18.154], [-4.95, 0.47, 20.462], [-11.103, 3.11, 20.468], [-1.251, 0.41, 20.332], [-7.4, 3.159, 20.312], [-12.189, 0.456, 22.358], [-6.045, 3.13, 22.352], [-8.416, 0.475, 22.459], [-2.261, 3.105, 22.48]]}}, {"contact_face": "(010)", "contact_strains_percent": [5.3, -1.0], "area_angstrom2": 65.6, "formula": "C64Ba17Si82", "electron_barrier_eV": 0.38, "hole_barrier_eV": 2.53, "interface_energy_J_per_m2": 2.07, "rough_electron_barrier_at_the_opposite_face_eV": 2.98, "k_mesh": [6, 2, 1], "largest_force_eV_per_angstrom": 0.122, "relaxation_settled": true, "thickest_mixed_layer_angstrom": 0.0, "contact_atoms": 32, "contact_atoms_over_3.6_angstrom_from_the_semiconductors": 23, "structure_from_the_learned_potential": {"lattice_angstrom": [[0.0, 5.329, 0.0], [-12.307, 0.0, 0.0], [3.137, -0.796, 37.989]], "species": ["Ba", "Ba", "Ba", "Ba", "Ba", "Si", "Si", "Si", "C", "C", "C", "C", "C", "C", "C", "C", "Si", "Si", "Si", "Si", "Si", "Si", "Si", "Si", "C", "C", "C", "C", "C", "C", "C", "C", "Si", "Si", "Si", "Si", "Si", "Si", "Si", "Si", "C", "C", "C", "C", "C", "C", "C", "C", "Si", "Si", "Si", "Si", "Si", "Si", "Si", "Si", "C", "C", "C", "C", "C", "C", "C", "C", "Si", "Si", "Si", "Si", "Si", "Si", "Si", "Si", "C", "C", "C", "C", "C", "C", "C", "C", "Si", "Si", "Si", "Si", "Si", "Si", "Si", "Si", "C", "C", "C", "C", "C", "C", "C", "C", "Si", "Si", "Si", "Si", "Si", "Si", "Si", "Si", "C", "C", "C", "C", "C", "C", "C", "C", "Si", "Si", "Si", "Si", "Si", "Si", "Si", "Si", "C", "C", "C", "C", "C", "C", "C", "C", "Si", "Si", "Si", "Si", "Si", "Si", "Si", "Si", "Si", "Si", "Si", "Ba", "Ba", "Ba", "Ba", "Ba", "Ba", "Si", "Si", "Si", "Si", "Si", "Si", "Ba", "Ba", "Ba", "Ba", "Ba", "Ba", "Si", "Si", "Si", "Si", "Si", "Si"], "cartesian_positions_angstrom": [[-0.312, 1.213, -12.943], [-8.296, 1.207, -12.904], [-4.392, 1.074, -12.542], [-0.549, 3.802, -10.023], [-8.768, 3.73, -10.008], [-4.598, 4.102, -9.73], [-5.862, 1.89, -9.744], [-3.339, 1.884, -9.694], [-10.773, 4.45, -7.933], [-9.215, 1.807, -7.886], [-0.025, 1.805, -7.882], [-4.615, 4.408, -7.862], [-6.138, 1.766, -7.872], [-3.095, 1.763, -7.839], [-1.538, 4.435, -7.775], [-7.702, 4.436, -7.785], [-10.775, 2.678, -7.359], [-12.283, 0.04, -7.316], [-9.259, 0.041, -7.323], [-1.509, 2.665, -7.23], [-7.723, 2.666, -7.242], [-6.195, 5.297, -7.281], [-3.044, 5.294, -7.262], [-4.622, 2.648, -7.2], [-9.239, 0.005, -5.343], [-10.77, 2.67, -5.352], [-6.143, 5.334, -5.346], [-7.683, 2.653, -5.32], [-3.09, 5.332, -5.336], [-4.618, 2.665, -5.316], [0.006, 0.004, -5.339], [-1.549, 2.653, -5.312], [-10.768, 4.437, -4.757], [0.014, 1.774, -4.748], [-7.702, 4.445, -4.756], [-9.244, 1.774, -4.751], [-4.619, 4.449, -4.725], [-6.16, 1.77, -4.721], [-1.529, 4.444, -4.751], [-3.074, 1.771, -4.72], [-10.768, 4.441, -2.831], [0.0, 1.776, -2.831], [-7.692, 4.441, -2.831], [-9.23, 1.776, -2.831], [-4.615, 4.441, -2.831], [-6.153, 1.776, -2.831], [-1.538, 4.441, -2.831], [-3.077, 1.776, -2.831], [0.0, 3.553, -2.204], [-1.538, 0.888, -2.204], [-9.23, 3.553, -2.204], [-10.768, 0.888, -2.204], [-6.153, 3.553, -2.204], [-7.692, 0.888, -2.204], [-3.077, 3.553, -2.204], [-4.615, 0.888, -2.204], [0.0, 3.553, -0.317], [-1.538, 0.888, -0.317], [-9.23, 3.553, -0.317], [-10.768, 0.888, -0.317], [-6.153, 3.553, -0.317], [-7.692, 0.888, -0.317], [-3.077, 3.553, -0.317], [-4.615, 0.888, -0.317], [-9.23, 0.0, 0.314], [-10.768, 2.664, 0.314], [-6.153, 5.329, 0.314], [-7.692, 2.664, 0.314], [-3.077, 5.329, 0.314], [-4.615, 2.664, 0.314], [0.0, 0.0, 0.314], [-1.538, 2.664, 0.314], [-9.23, 0.0, 2.206], [-10.768, 2.664, 2.206], [-6.153, 5.329, 2.206], [-7.692, 2.664, 2.206], [-3.077, 5.329, 2.206], [-4.615, 2.664, 2.206], [0.0, 0.0, 2.206], [-1.538, 2.664, 2.206], [0.0, 3.553, 2.831], [-1.538, 0.888, 2.831], [-9.23, 3.553, 2.831], [-10.768, 0.888, 2.831], [-6.153, 3.553, 2.831], [-7.692, 0.888, 2.831], [-3.077, 3.553, 2.831], [-4.615, 0.888, 2.831], [0.003, 3.551, 4.739], [-1.535, 0.889, 4.723], [-9.234, 3.553, 4.741], [-10.773, 0.881, 4.723], [-6.156, 3.555, 4.73], [-7.693, 0.889, 4.714], [-3.074, 3.561, 4.728], [-4.609, 0.889, 4.714], [-10.772, 4.446, 5.371], [0.001, 1.768, 5.354], [-7.695, 4.454, 5.348], [-9.237, 1.762, 5.334], [-4.617, 4.448, 5.345], [-6.148, 1.766, 5.325], [-1.533, 4.448, 5.357], [-3.072, 1.782, 5.334], [-6.145, 1.756, 7.209], [-3.072, 1.791, 7.218], [-9.236, 1.748, 7.223], [-12.299, 1.767, 7.256], [-4.619, 4.452, 7.248], [-1.533, 4.455, 7.263], [-7.697, 4.462, 7.26], [-10.777, 4.45, 7.3], [-7.691, 2.654, 7.754], [-4.62, 2.662, 7.82], [-1.528, 2.668, 7.849], [-10.755, 2.654, 7.849], [-3.077, 0.026, 7.853], [-6.147, 5.329, 7.897], [-9.239, 5.324, 7.925], [-0.015, 0.01, 7.943], [-7.688, 2.645, 9.575], [-4.64, 2.654, 9.698], [-1.518, 2.664, 9.729], [-10.717, 2.638, 9.724], [-3.091, 0.045, 9.744], [-6.144, 5.315, 9.925], [-0.048, 0.01, 9.954], [-9.242, 5.297, 9.988], [-6.202, 1.844, 10.349], [-3.085, 1.848, 10.373], [-9.144, 1.833, 10.393], [-4.53, 4.379, 10.401], [-7.671, 4.321, 10.412], [-1.657, 4.386, 10.436], [-12.263, 1.871, 10.456], [-10.852, 4.333, 10.518], [-3.153, 3.506, 12.342], [-7.505, 2.763, 12.352], [-11.614, 3.071, 12.594], [-5.456, 0.347, 13.279], [-9.48, 0.212, 13.308], [-1.178, 0.574, 13.372], [-11.462, 3.061, 16.015], [-3.234, 3.12, 15.935], [-7.378, 3.009, 16.004], [-1.21, 0.415, 16.926], [-5.308, 0.397, 16.873], [-9.418, 0.378, 16.918], [-11.464, 0.396, 18.314], [-3.27, 0.403, 18.28], [-7.356, 0.386, 18.282], [-1.214, 3.068, 19.231], [-5.304, 3.062, 19.205], [-9.412, 3.056, 19.233], [-11.473, 0.402, 21.89], [-3.207, 0.399, 21.868], [-7.334, 0.403, 21.842], [-1.178, 3.056, 22.785], [-5.31, 3.066, 22.761], [-9.373, 3.067, 22.79], [-11.431, 3.07, 24.151], [-3.256, 3.057, 24.106], [-7.329, 3.079, 24.192]]}, "structure_relaxed_in_r2scan": {"lattice_angstrom": [[0.0, 5.329, 0.0], [-12.307, 0.0, 0.0], [2.862, -0.864, 38.004]], "species": ["Ba", "Ba", "Ba", "Ba", "Ba", "Si", "Si", "Si", "C", "C", "C", "C", "C", "C", "C", "C", "Si", "Si", "Si", "Si", "Si", "Si", "Si", "Si", "C", "C", "C", "C", "C", "C", "C", "C", "Si", "Si", "Si", "Si", "Si", "Si", "Si", "Si", "C", "C", "C", "C", "C", "C", "C", "C", "Si", "Si", "Si", "Si", "Si", "Si", "Si", "Si", "C", "C", "C", "C", "C", "C", "C", "C", "Si", "Si", "Si", "Si", "Si", "Si", "Si", "Si", "C", "C", "C", "C", "C", "C", "C", "C", "Si", "Si", "Si", "Si", "Si", "Si", "Si", "Si", "C", "C", "C", "C", "C", "C", "C", "C", "Si", "Si", "Si", "Si", "Si", "Si", "Si", "Si", "C", "C", "C", "C", "C", "C", "C", "C", "Si", "Si", "Si", "Si", "Si", "Si", "Si", "Si", "C", "C", "C", "C", "C", "C", "C", "C", "Si", "Si", "Si", "Si", "Si", "Si", "Si", "Si", "Si", "Si", "Si", "Ba", "Ba", "Ba", "Ba", "Ba", "Ba", "Si", "Si", "Si", "Si", "Si", "Si", "Ba", "Ba", "Ba", "Ba", "Ba", "Ba", "Si", "Si", "Si", "Si", "Si", "Si"], "cartesian_positions_angstrom": [[-0.036, 1.251, -12.844], [-8.032, 1.236, -12.822], [-4.192, 1.238, -12.569], [-0.593, 3.816, -10.002], [-8.862, 3.696, -9.953], [-4.554, 4.512, -9.674], [-5.868, 1.605, -9.74], [-3.281, 1.595, -9.651], [-10.774, 4.44, -7.906], [-9.21, 1.783, -7.883], [-0.03, 1.783, -7.904], [-4.61, 4.423, -7.822], [-6.131, 1.761, -7.88], [-3.09, 1.762, -7.822], [-1.553, 4.431, -7.751], [-7.684, 4.432, -7.774], [-10.781, 2.649, -7.357], [-12.287, 0.031, -7.294], [-9.253, 0.028, -7.293], [-1.512, 2.646, -7.223], [-7.704, 2.646, -7.245], [-6.18, 5.306, -7.234], [-3.051, 5.302, -7.2], [-4.618, 2.648, -7.201], [-9.236, -0.002, -5.349], [-10.768, 2.664, -5.366], [-6.145, 5.333, -5.329], [-7.681, 2.654, -5.331], [-3.088, 5.33, -5.31], [-4.618, 2.665, -5.326], [0.006, 0.001, -5.349], [-1.547, 2.654, -5.319], [-10.77, 4.438, -4.752], [0.008, 1.77, -4.742], [-7.699, 4.443, -4.742], [-9.237, 1.771, -4.747], [-4.619, 4.444, -4.714], [-6.154, 1.771, -4.716], [-1.528, 4.442, -4.736], [-3.078, 1.773, -4.712], [-10.768, 4.441, -2.831], [0.0, 1.776, -2.831], [-7.692, 4.441, -2.831], [-9.23, 1.776, -2.831], [-4.615, 4.441, -2.831], [-6.153, 1.776, -2.831], [-1.538, 4.441, -2.831], [-3.077, 1.776, -2.831], [0.0, 3.553, -2.204], [-1.538, 0.888, -2.204], [-9.23, 3.553, -2.204], [-10.768, 0.888, -2.204], [-6.153, 3.553, -2.204], [-7.692, 0.888, -2.204], [-3.077, 3.553, -2.204], [-4.615, 0.888, -2.204], [0.0, 3.553, -0.317], [-1.538, 0.888, -0.317], [-9.23, 3.553, -0.317], [-10.768, 0.888, -0.317], [-6.153, 3.553, -0.317], [-7.692, 0.888, -0.317], [-3.077, 3.553, -0.317], [-4.615, 0.888, -0.317], [-9.23, 0.0, 0.314], [-10.768, 2.664, 0.314], [-6.153, 5.329, 0.314], [-7.692, 2.664, 0.314], [-3.077, 5.329, 0.314], [-4.615, 2.664, 0.314], [0.0, 0.0, 0.314], [-1.538, 2.664, 0.314], [-9.23, 0.0, 2.206], [-10.768, 2.664, 2.206], [-6.153, 5.329, 2.206], [-7.692, 2.664, 2.206], [-3.077, 5.329, 2.206], [-4.615, 2.664, 2.206], [0.0, 0.0, 2.206], [-1.538, 2.664, 2.206], [0.0, 3.553, 2.831], [-1.538, 0.888, 2.831], [-9.23, 3.553, 2.831], [-10.768, 0.888, 2.831], [-6.153, 3.553, 2.831], [-7.692, 0.888, 2.831], [-3.077, 3.553, 2.831], [-4.615, 0.888, 2.831], [0.005, 3.55, 4.745], [-1.537, 0.888, 4.729], [-9.232, 3.553, 4.748], [-10.772, 0.883, 4.726], [-6.158, 3.553, 4.739], [-7.692, 0.89, 4.719], [-3.074, 3.562, 4.735], [-4.608, 0.886, 4.721], [-10.77, 4.448, 5.371], [0.001, 1.768, 5.353], [-7.694, 4.456, 5.353], [-9.235, 1.761, 5.338], [-4.618, 4.446, 5.351], [-6.147, 1.764, 5.331], [-1.532, 4.447, 5.358], [-3.073, 1.782, 5.338], [-6.149, 1.756, 7.218], [-3.072, 1.789, 7.225], [-9.233, 1.747, 7.228], [-12.3, 1.766, 7.253], [-4.614, 4.45, 7.262], [-1.536, 4.454, 7.27], [-7.693, 4.462, 7.269], [-10.777, 4.452, 7.302], [-7.693, 2.656, 7.772], [-4.624, 2.657, 7.83], [-1.527, 2.665, 7.854], [-10.753, 2.653, 7.848], [-3.075, 0.029, 7.87], [-6.144, 5.328, 7.907], [-9.237, 5.323, 7.936], [-0.016, 0.011, 7.942], [-7.69, 2.646, 9.591], [-4.642, 2.647, 9.707], [-1.515, 2.659, 9.728], [-10.719, 2.632, 9.711], [-3.084, 0.047, 9.769], [-6.138, 5.315, 9.927], [-0.035, 0.009, 9.945], [-9.238, 5.3, 9.979], [-6.211, 1.841, 10.374], [-3.08, 1.852, 10.384], [-9.154, 1.838, 10.426], [-4.528, 4.374, 10.413], [-7.669, 4.323, 10.437], [-1.638, 4.382, 10.453], [-12.259, 1.864, 10.447], [-10.839, 4.328, 10.505], [-3.179, 3.496, 12.352], [-7.51, 2.692, 12.348], [-11.564, 3.057, 12.553], [-5.446, 0.341, 13.304], [-9.434, 0.21, 13.292], [-1.174, 0.531, 13.377], [-11.466, 3.042, 15.997], [-3.283, 3.096, 15.956], [-7.37, 2.994, 16.006], [-1.218, 0.404, 16.888], [-5.321, 0.378, 16.87], [-9.421, 0.36, 16.885], [-11.473, 0.375, 18.292], [-3.269, 0.383, 18.273], [-7.37, 0.37, 18.28], [-1.221, 3.048, 19.233], [-5.315, 3.042, 19.227], [-9.421, 3.038, 19.249], [-11.48, 0.381, 21.896], [-3.251, 0.38, 21.85], [-7.368, 0.378, 21.879], [-1.195, 3.041, 22.747], [-5.346, 3.043, 22.74], [-9.406, 3.047, 22.808], [-11.459, 3.055, 24.201], [-3.285, 3.044, 24.092], [-7.353, 3.039, 24.248]]}}], "notes_on_the_results": {"notes": ["the search could add or remove atoms at the chemical potentials given, as if from a reservoir, and the interface energy includes what that gained; had the two crystals been their only source, with pure elements left over, the same cells would give 1.91 J/m², or less if those elements reacted in turn"]}, "run_times": ["structure search with the learned potential PET-MAD, 3 runs (106 to 164 atoms): 489 to 720 s each on 16 vCPUs (AMD EPYC).", "r²SCAN relaxation in our DFT code, 3 runs (106 to 164 atoms): 81 to 1,038 s each on 16 vCPUs (AMD EPYC, Intel Xeon).", "r²SCAN single point in our DFT code (106 atoms): 129 s on 16 vCPUs (AMD EPYC).", "r²SCAN single point in our DFT code, 2 runs (163 to 164 atoms): 81 to 186 s each on 16 vCPUs (AMD EPYC, Intel Xeon)."]}